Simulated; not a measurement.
{"material": "amorphous Si₃₂Ge₂₉Se₃₉", "nominal_atomic_percent": {"Ge": 29.0, "Se": 39.0, "Si": 32.0}, "how_its_cells_were_made": "A learned potential (a NEP) cooled 6 melts of about 100 atoms (starting temperature 1200 K) at 0.7 K/ps, under 0.3 GPa, and another, PET-MAD, annealed them. VASP, in r²SCAN+rVV10 without spin, then relaxed each glass's atoms and volume at 0 K. The melts were cooled under a load, which was chosen to bring six trial glasses near their measured densities. So fast a quench leaves more disorder than a real glass has, and the composition may really crystallise or unmix.", "cell": "Number 5 of 6. One cell's values scatter about the glass's.", "atoms_in_the_cell": {"Ge": 29, "Se": 39, "Si": 32}, "structure": {"method": "A learned potential's quench, last relaxed in r²SCAN+rVV10 by our DFT code.", "cubic_cell_side_angstrom": 13.564, "positions_angstrom": {"Ge": [[8.52, 6.79, 7.26], [1.04, 3.32, 11.81], [4.36, 0.7, 12.8], [2.02, 1.0, 12.16], [12.42, 12.04, 11.54], [6.14, 12.64, 12.19], [2.63, 8.68, 6.92], [10.25, 8.54, 7.59], [1.58, 9.19, 10.94], [1.83, 7.67, 9.03], [11.43, 6.24, 12.38], [3.32, 4.21, 8.59], [4.17, 12.61, 7.32], [2.83, 11.12, 10.14], [9.93, 7.3, 10.82], [9.98, 12.35, 12.09], [1.49, 1.13, 3.39], [12.91, 13.33, 9.41], [3.2, 5.08, 6.24], [13.25, 1.42, 1.59], [6.08, 8.86, 11.29], [6.67, 4.44, 4.31], [4.84, 8.35, 13.37], [0.3, 13.2, 13.34], [1.78, 13.4, 10.07], [4.49, 7.25, 6.2], [6.42, 9.27, 3.4], [7.09, 11.95, 0.83], [8.03, 6.98, 0.39]], "Se": [[2.06, 1.71, 6.56], [12.38, 1.92, 11.09], [1.23, 3.34, 9.22], [9.92, 11.72, 2.89], [5.34, 2.9, 12.9], [7.29, 3.24, 6.42], [12.31, 2.42, 6.62], [6.97, 2.44, 2.83], [10.02, 0.49, 0.29], [4.83, 7.58, 3.85], [13.16, 5.51, 10.92], [8.85, 4.77, 0.98], [8.91, 10.26, 8.53], [12.87, 3.74, 0.9], [1.17, 8.13, 5.07], [10.16, 4.1, 8.57], [1.55, 11.48, 0.93], [10.64, 12.55, 6.34], [11.63, 1.43, 3.49], [6.81, 12.94, 4.56], [12.64, 5.85, 7.07], [10.18, 4.85, 4.54], [3.15, 5.69, 12.02], [0.24, 4.73, 3.89], [7.56, 13.44, 8.69], [11.86, 8.8, 1.84], [4.24, 0.44, 1.63], [1.03, 7.49, 0.81], [5.78, 6.37, 0.73], [0.19, 11.18, 7.66], [3.35, 11.27, 4.17], [8.5, 8.13, 2.59], [13.28, 11.2, 3.86], [5.31, 10.23, 1.42], [10.97, 9.0, 5.32], [8.58, 2.16, 10.99], [3.57, 4.13, 2.34], [4.84, 2.38, 8.95], [6.84, 5.18, 10.41]], "Si": [[3.2, 0.87, 8.44], [8.83, 10.56, 13.25], [13.45, 0.95, 5.24], [3.47, 1.54, 4.72], [2.53, 7.82, 12.7], [12.87, 12.31, 5.8], [10.8, 4.19, 13.45], [4.56, 13.02, 5.04], [9.75, 10.89, 5.03], [13.22, 6.8, 9.04], [6.37, 7.77, 7.55], [11.99, 3.5, 4.66], [0.95, 5.95, 5.74], [9.06, 4.58, 6.56], [8.81, 5.78, 9.39], [12.8, 9.61, 11.41], [7.36, 10.79, 5.17], [5.21, 11.04, 10.67], [9.86, 9.83, 1.63], [2.55, 10.92, 7.74], [6.93, 10.04, 7.39], [10.44, 2.14, 12.31], [8.06, 13.49, 10.94], [8.35, 8.6, 12.09], [5.7, 7.08, 9.73], [5.97, 11.77, 8.58], [5.1, 2.57, 1.58], [4.32, 3.75, 4.51], [3.54, 6.22, 9.83], [12.59, 8.11, 13.34], [11.67, 8.43, 9.6], [1.59, 12.3, 3.08]]}}, "density": {"method": "The volume that VASP's r²SCAN+rVV10 gave after the learned potential's quench.", "known_error": "It was about 4% under the measured density in 32 chalcogenide glasses and films.", "g_per_cm3": 4.05}, "thermal_conductivity": {"method": "Calculated by the harmonic theory of Allen and Feldman, in r²SCAN+rVV10 without spin, by our plane-wave PAW DFT code. That relaxed the cell's atoms again at its volume, to 0.003 eV/Å, and found its force constants by perturbation theory, at 300 eV and Γ. They were interpolated to 4×4×4 wavevectors, with the long-ranged forces of the Born charges. A mode's diffusivity sums its couplings to the others by the heat flux, and we gave that sum's delta function a Gaussian's standard deviation of 0.58 meV, which is four spacings of the lower half of the modes. The modes have Bose–Einstein statistics, and the structure is frozen at every temperature. Anharmonicity, the long free paths of sound waves, any electrons' heat and a film's interfaces are left out.", "known_error": "It usually reads low, and it failed its check on changes. For about 35 chalcogenide glasses and films at room temperature, it gave a median of about 0.75 of the measured value, and 0.6 to 1.15 for eight in ten. Most bulk selenides read about 0.7, as did Ge₂Sb₂Te₅, the best-measured film, while one laboratory's films and two Te-rich glasses mostly read high. It followed the changes among bulk Ge–Ga–Se glasses, but among like tellurides it did worse than assuming none. Other temperatures are unchecked, and many such glasses soften or crystallise below 600 K.", "at_300_k_w_per_m_k": 0.249, "along_x_y_and_z_at_300_k_w_per_m_k": [0.289, 0.228, 0.23], "by_temperature_w_per_m_k": {"100 K": 0.207, "150 K": 0.229, "200 K": 0.24, "250 K": 0.246, "300 K": 0.249, "400 K": 0.253, "500 K": 0.254, "600 K": 0.255}}, "dielectric_response": {"method": "Perturbation theory in r²SCAN+rVV10 by our DFT code, on one shifted k-point, with the ions' part from the harmonic modes at Γ. One soft mode can dominate that part in a cell.", "known_error": "These weren't checked against measurements, and defect levels in a quenched cell's gap can inflate them. In 99 chalcogenide cells the electronic constant was a median 6% above that of a method in VASP, and the static one 9%. In this cell, the program warned that the k-points may be too few for this response.", "electronic_dielectric_constant": 10.4, "static_dielectric_constant": 14.0, "mean_born_charges_e": {"Ge": 0.77, "Se": -1.65, "Si": 1.32}}, "run_times": ["r²SCAN+rVV10 relaxation, perturbation theory with a field and Allen–Feldman sums in our DFT code (100 atoms): 770 s on 16 vCPUs (AMD EPYC)."]}